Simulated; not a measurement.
{"formula": "Li8N2Se", "space_group": "I4_1md", "property": "point defect", "of": {"defect": "Si on N's site"}, "method": {"name": "r²SCAN supercell at one k-point, searched from several starting structures in PBEsol, corrected for its size, and set against HSE06's band edges", "program": "VASP 6.6.1, with our DFT code for the band edges and the permittivity, and pydefect 0.10.1 for the correction", "known_error": "Twenty-four acceptors' levels were 0.26 eV from measured ones on average, and mostly too deep; formation energies were 0.5 eV off for Schottky and Frenkel pairs, nearly all in halides, and a like calculation of neutral oxygen vacancies was 0.8 eV off."}, "notes": ["Charges from +3 to −1 were calculated, in a supercell of 88 atoms whose images lie 9.9 Å apart. There, at one mean-value k-point, away from Γ, VASP relaxed 16 defect structures with PBEsol, and then, with r²SCAN, the best at each charge that the defect held. A relaxation stops, often at its first step in the second functional, once it is predicted to gain under 4 meV more in the first or 8 meV in the second, and that gain is counted. One that runs out of steps may have up to 50 meV left. The size correction (after Kumagai and Oba) uses a static permittivity of 18.5 to 18.6 by axis.", "Aligned by the mean electrostatic potential, HSE06's valence-band top lies 0.59 eV below r²SCAN's, and its conduction-band bottom 0.12 eV below r²SCAN's, whose gap is 2.53 eV with the supercell's settings. Unless it is said below, a deep level stays put while those edges move, so its depth changes by that edge's shift.", "N₂ is taken as no richer than at 1000 K and 1 bar, and all else is at 0 K.", "The remaining notes are on the crystal's structure and ground state.", "The gap in r²SCAN is typically 20 to 30% too narrow, by our tests."], "structure": {"cell": {"a": 7.02, "c": 9.897}, "sites": [["Li", "4a", 0, 0, 0], ["Li", "4a", 0, 0, 0.4229], ["Li", "8b", 0, 0.1533, 0.1935], ["Li", "16c", 0.1881, 0.2353, 0.5584], ["N", "8b", 0, 0.2685, 0.3841], ["Se", "4a", 0, 0, 0.7349]], "relaxed_in": "r²SCAN", "starting_structure": "a calculated one from the Materials Project"}, "values": {"host_band_gap_eV": 3.0, "stable_charges": [3, 0, -1], "further_charges_may_be_stable": true, "transition_levels": [{"charges": "+3/0", "above_valence_band_eV": 1.44, "below_conduction_band_eV": 1.56}, {"charges": "0/-1", "above_valence_band_eV": 2.25, "below_conduction_band_eV": 0.75}], "formation_energy_with_fermi_level_at_valence_band_top_eV": {"+3": 0.24, "+2": 2.41, "+1": 3.17, "0": 4.57, "-1": 6.82}, "formation_energy_with_fermi_level_in_mid_gap_eV": 4.57, "growth_for_these_energies": {"favours_the_defect": "most", "chemical_potentials_from_elements_at_0_K_eV": {"Si": -2.66, "N": -1.8}, "in_equilibrium_with": ["elemental Li", "solid Li₂Se from the Materials Project", "solid Li₅SiN₃ from our own calculations"]}, "unpaired_electrons": {"+3": 0, "0": 1, "-1": 0}, "capture_of_a_carrier": {"charge_before": -1, "captures": "hole", "zero_phonon_line_eV": 2.25, "relaxation_energy_eV": 0.63, "mean_phonon_energy_meV": 68, "huang_rhys_factor": 9.2, "classical_barrier_to_nonradiative_capture_eV": 1.06, "emission_peak_if_radiative_eV": 1.63, "emission_width_at_300_K_eV": 0.52}}, "ground_state": {"method": "r²SCAN", "program": "our DFT code", "energy_above_hull_meV_per_atom": 0, "magnetic_order": "none"}, "notes_on_the_results": {"notes": ["The level (+3/0) takes more than one electron at once (negative U), and there the charge +2 lies 0.73 eV higher and +1 lies 0.05 eV higher.", "At a charge of −1, it has 10 Li at 2.26 to 2.54 Å, where N had 9 Li at 1.92 to 2.18 Å, and 2 Li atoms have moved 0.8 to 0.9 Å off their sites. At a charge of 0, with one unpaired electron and 37% of the atoms' spin on one Si, it has 10 Li at 2.30 to 2.62 Å, where N had 9 Li at 1.92 to 2.18 Å, and 4 Li atoms have moved 0.7 to 0.8 Å off their sites. At a charge of +3, it has 2 N at 1.80 Å, where N had 9 Li at 1.92 to 2.18 Å (of which 9 Li are now 2.40 to 4.45 Å away), and lies 2.4 Å off the site, and one Li atom has moved 2.6 Å away from the defect's site.", "At a charge of −1 the defect can capture a hole from the valence-band top, which frees 2.25 eV. The atoms then move, by 1.2 amu^½ Å in mass-weighted distance, and give 0.63 eV to phonons, so the emission peaks at 1.63 eV. Of that relaxation, 0.29 eV is the correction for the cell's size, mostly for the ions' polarisation beyond it. The motion and its forces are only those within the cell. By the forces that set off that motion, the phonons' mean energy is 68 meV, and so the Huang–Rhys factor is 9.2. That makes the band 0.49 eV wide at half its height in the cold, and 0.52 eV at 300 K. The two states' parabolas cross 1.1 eV up, which is the classical barrier to capture without light. Any error in HSE06's gap passes into these energies. Stiff modes rule the phonons' mean energy, so the Huang–Rhys factor is a lower bound. The hole is taken from its band's edge, though by this method it first traps itself in this crystal, by 0.40 eV, which would lower the zero-phonon line by as much. In our tests in GaN, this method's emission peaks were 0.15 to 0.9 eV too low.", "No charge more positive than +3 was calculated, though it may reach one, so a level may be missing, and the formation energy too high. At a charge of +3 it has moved so far that it is really an interstitial beside a vacancy. Only the nearest neighbours are listed, so longer bonds may be left out. HSE06 often makes so wide a gap too narrow, by a few tenths of an eV or, in the widest, by over 2 eV, so levels may lie further from one edge or both than is given, and one just inside the true gap may be missed. The edges' error also passes into the formation energies of charged states, and of those with a shallow or localised carrier."]}, "run_times": {"this_property": ["Our DFT code, r²SCAN single point (22 atoms, 75 k-points): 10 s on 4 vCPUs (Intel Xeon).", "Our DFT code, HSE06 single point with band energies (22 atoms, 75 k-points, bands at 4 k-points): 1.8 min on 16 vCPUs (Intel Xeon).", "Our DFT code, r²SCAN single point with band energies (22 atoms, 75 k-points, bands at 4 k-points): 12 s on 4 vCPUs (Intel Xeon).", "Our DFT code, r²SCAN DFPT Γ-point phonons, permittivity and Born charges with their ground state (22 atoms, 75 k-points, further k-points of its own for the field's response): 41 s on 16 vCPUs (AMD EPYC).", "pydefect, finite-size charge corrections, 24 runs: 2 to 6 s each on 4 vCPUs, summing to 83 s.", "Its runs, timed or not, include those on the perfect crystal, and any on an element, but not those behind its hull of competing phases."]}}